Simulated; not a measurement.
{"material": "amorphous Ga₉₅Mg₅ oxide", "nominal_atomic_percent": {"Ga": 38.38, "Mg": 2.02, "O": 59.6}, "how_its_cells_were_made": "The learned potential PET-MAD-S 1.6 cooled 6 melts of about 99 atoms (starting temperature 2700 to 3200 K) at 60 to 210 K/ps, with its pressure corrected to DFT's, to 45% of their starting temperature, and then to 300 K in a few ps. VASP, in r²SCAN+rVV10 without spin, then relaxed each glass's atoms and volume at 0 K. Springs kept the hot anions from pairing. So fast a quench leaves more disorder than a real glass has, and the composition may really crystallise or unmix.", "cell": "Number 1 of 6. One cell's values scatter about the glass's.", "atoms_in_the_cell": {"Ga": 38, "Mg": 2, "O": 59}, "structure": {"method": "A learned potential's quench, last relaxed in r²SCAN+rVV10 by our DFT code.", "cubic_cell_side_angstrom": 10.616, "positions_angstrom": {"Ga": [[4.81, 8.36, 6.29], [4.96, 6.32, 10.22], [10.49, 4.92, 0.21], [6.52, 1.49, 6.08], [6.12, 8.26, 1.83], [5.09, 4.78, 6.07], [7.47, 1.18, 2.87], [9.99, 0.7, 1.49], [0.61, 6.4, 2.79], [7.93, 3.08, 10.59], [2.41, 9.76, 5.89], [8.4, 6.94, 10.4], [2.65, 6.37, 5.01], [0.99, 0.55, 7.97], [6.01, 0.65, 0.25], [8.79, 8.8, 2.78], [2.8, 10.36, 10.52], [3.39, 7.95, 2.14], [5.64, 9.93, 8.46], [7.08, 6.66, 4.41], [2.22, 2.73, 9.87], [4.98, 10.45, 3.82], [8.97, 1.51, 7.64], [3.89, 1.92, 7.33], [2.74, 7.75, 8.64], [8.03, 3.84, 4.32], [10.55, 8.09, 7.82], [7.67, 4.18, 7.56], [2.01, 0.29, 3.03], [0.68, 8.24, 0.7], [5.08, 5.35, 2.88], [4.65, 3.27, 1.07], [6.86, 6.82, 7.68], [0.53, 3.18, 3.08], [0.48, 3.19, 5.81], [8.85, 9.86, 9.81], [9.93, 6.05, 5.89], [3.65, 2.7, 4.27]], "Mg": [[8.2, 9.2, 6.03], [2.08, 5.01, 7.98]], "O": [[5.83, 6.84, 5.9], [3.59, 6.16, 9.07], [1.84, 3.07, 4.45], [7.67, 2.97, 2.75], [4.81, 8.81, 3.07], [8.97, 0.05, 2.92], [9.8, 0.26, 8.66], [6.38, 0.9, 4.36], [1.14, 9.44, 7.36], [5.51, 1.04, 7.61], [0.06, 1.92, 7.03], [2.49, 9.76, 1.66], [3.62, 6.42, 3.41], [5.02, 5.05, 0.92], [1.04, 4.11, 9.74], [10.19, 9.77, 0.53], [6.67, 8.72, 7.3], [3.11, 3.21, 8.32], [8.62, 4.78, 0.07], [10.23, 6.74, 0.17], [3.3, 5.1, 6.14], [4.4, 3.61, 2.89], [4.7, 2.77, 5.81], [4.43, 9.99, 5.54], [0.34, 4.68, 2.04], [3.22, 2.3, 0.68], [6.14, 4.82, 4.48], [0.88, 6.16, 4.56], [4.68, 7.82, 0.72], [7.61, 3.08, 6.04], [1.4, 9.99, 4.41], [2.99, 7.92, 5.91], [2.53, 0.83, 6.83], [4.23, 8.74, 8.06], [1.95, 8.77, 9.98], [5.98, 4.91, 7.68], [6.26, 0.06, 1.95], [8.03, 0.46, 6.5], [1.88, 7.06, 1.58], [9.66, 7.86, 6.23], [7.07, 10.32, 9.68], [8.43, 5.83, 7.37], [3.64, 1.06, 3.44], [0.82, 1.55, 2.22], [1.23, 6.84, 8.09], [8.65, 5.62, 4.55], [0.32, 4.73, 6.73], [4.53, 0.01, 9.99], [1.68, 0.96, 9.65], [10.36, 7.99, 2.54], [8.72, 1.55, 0.56], [7.69, 8.45, 4.23], [6.45, 6.6, 2.66], [7.86, 8.3, 1.14], [6.7, 6.76, 9.58], [6.15, 2.5, 0.25], [9.86, 3.14, 4.39], [8.16, 2.83, 8.69], [9.06, 8.19, 9.02]]}}, "density": {"method": "The volume that VASP's r²SCAN+rVV10 gave after the learned potential's quench.", "known_error": "It was 4% from the measured density (root mean square) in 45 oxide glasses and dense films.", "g_per_cm3": 5.06}, "thermal_conductivity": {"method": "Calculated by the harmonic theory of Allen and Feldman, in r²SCAN+rVV10 without spin, by our plane-wave PAW DFT code. That relaxed the cell's atoms again at its volume, to 0.003 eV/Å, and found its force constants by perturbation theory, at 500 eV and Γ. They were interpolated to 4×4×4 wavevectors, with the long-ranged forces of the Born charges. A mode's diffusivity sums its couplings to the others by the heat flux, and we gave that sum's delta function a Gaussian's standard deviation of 1.1 meV, which is four spacings of the lower half of the modes. The modes have Bose–Einstein statistics, and the structure is frozen at every temperature. Anharmonicity, the long free paths of sound waves, any electrons' heat and a film's interfaces are left out.", "known_error": "It usually reads low, and it failed its check on films. For about 55 bulk oxide glasses at room temperature, it gave a median 0.8 of the measured value, and 0.65 to 1.1 for eight in ten. About a quarter of those were measured as diffusivities, which we multiplied by our own heat capacities. For 19 oxide and nitride films the median was 0.8 too, but that range was 0.5 to 1.6, and it predicted the changes between one laboratory's films no better than assuming none. In–Zn and In–Ga–Zn oxides read 0.45 to 0.75, and no oxide of Hf or Zr could be checked. Other temperatures are nearly unchecked, and the cold values can be much lower still, as Si₃N₄'s was at 100 K.", "at_300_k_w_per_m_k": 0.912, "along_x_y_and_z_at_300_k_w_per_m_k": [0.914, 0.957, 0.865], "by_temperature_w_per_m_k": {"100 K": 0.514, "150 K": 0.683, "200 K": 0.79, "250 K": 0.862, "300 K": 0.912, "400 K": 0.975, "500 K": 1.01, "600 K": 1.03}}, "dielectric_response": {"method": "Perturbation theory in r²SCAN+rVV10 by our DFT code, on a shifted 2×2×2 mesh, with the ions' part from the harmonic modes at Γ. One soft mode can dominate that part in a cell.", "known_error": "These weren't themselves checked against measurements. In 356 oxide cells both constants were a median 2% above those of a method in VASP, whose static constant erred by about 25% against measured oxides. That one was 1.6 to 1.8 times too high for five of nine films with much La or Zr, and only 0.4 to 0.6 of the four highest measured constants, those of Nb₂O₅, SrTa₂O₆, LaLuO₃ and a bismuth borate.", "electronic_dielectric_constant": 3.48, "static_dielectric_constant": 11.9, "mean_born_charges_e": {"Ga": 2.9, "Mg": 2.21, "O": -1.94}}, "notes_on_the_results": {"remarks": ["1 of the 6 melts showed Bragg peaks at first, and ended amorphous only when cooled again, faster."]}, "run_times": ["r²SCAN+rVV10 relaxation, perturbation theory with a field and Allen–Feldman sums in our DFT code (99 atoms): 589 s on 16 vCPUs (AMD EPYC)."]}